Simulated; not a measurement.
{"formula": "CsAlThS4", "space_group": "P2_1/m", "property": "electric field gradients and quadrupole couplings", "method": {"name": "r²SCAN+rVV10", "program": "dft", "known_error": "In our tests on 74 crystals, 83 quadrupole couplings of various elements lay typically 10% from the measured ones, and within 25% four times in five, though small ones can be far off."}, "notes": ["The gradients are for atoms at rest. Vzz is the tensor's principal value of largest size. A coupling is the size of eQVzz/h, for the isotope's tabulated quadrupole moment Q (Stone, IAEA, INDC(NDS)-0833, 2021). A site's number counts its element's sites in the structure's order.", "Spin–orbit coupling is left out, which can move the gradients at and beside Th. In our tests it moved some heavy elements' by next to nothing, and Bi's in Bi₂Se₃ by over half.", "We haven't compared a gradient at Th with measurement, so the known error doesn't cover it.", "The remaining notes are on the crystal's structure and ground state.", "The gap in r²SCAN+rVV10 is typically 20 to 30% too narrow, by our tests."], "values": {"sites": {"Cs": {"Vzz_1e21_V_per_m2": 5.95, "asymmetry": 0.4, "isotope": "133Cs", "quadrupole_coupling_size_MHz": 0.493, "highest_NQR_line_MHz": 0.104}, "Al": {"Vzz_1e21_V_per_m2": -1.34, "asymmetry": 0.48, "Vzz_axis": "at 14° to its shortest bond (to S)", "isotope": "27Al", "quadrupole_coupling_size_MHz": 4.73, "highest_NQR_line_MHz": 1.36}, "Th": {"Vzz_1e21_V_per_m2": 33.1, "asymmetry": 0.74, "isotope": "229Th", "quadrupole_coupling_size_MHz": 2490, "highest_NQR_line_MHz": 687}, "S1": {"Vzz_1e21_V_per_m2": 5.11, "asymmetry": 0.4, "isotope": "33S", "quadrupole_coupling_size_MHz": 8.57, "highest_NQR_line_MHz": 4.4}, "S2": {"Vzz_1e21_V_per_m2": -2.96, "asymmetry": 0.67, "isotope": "33S", "quadrupole_coupling_size_MHz": 4.97, "highest_NQR_line_MHz": 2.66}, "S3": {"Vzz_1e21_V_per_m2": 2.63, "asymmetry": 0.14, "isotope": "33S", "quadrupole_coupling_size_MHz": 4.42, "highest_NQR_line_MHz": 2.22}}}, "structure": {"cell": {"a": 6.553, "b": 6.673, "c": 9.432, "beta": 109.37}, "sites": [["Cs", "2e", 0.2381, 0.25, 0.4416], ["Al", "2e", 0.7167, 0.25, 0.8314], ["Th", "2e", 0.267, 0.25, 0.9493], ["S", "2e", 0.9155, 0.25, 0.6828], ["S", "2e", 0.9328, 0.25, 0.0713], ["S", "4f", 0.4842, 0.5061, 0.8026]], "relaxed_in": "r²SCAN+rVV10", "starting_structure": "a calculated one from the Alexandria database"}, "ground_state": {"method": "r²SCAN+rVV10", "program": "dft", "energy_above_hull_meV_per_atom": 40, "magnetic_order": "none"}, "notes_on_the_results": {"notes": ["By Löwdin's projections, Al's p orbital along the axis of Vzz holds 0.60 electrons, and the two across it 0.56 each on average. These counts move charge from anions to cations, so they compare only between sites with like neighbours, and to about 0.03 electron. In our tests an imbalance of under 0.2 electron followed the gradient poorly."]}, "run_times": {"this_property": ["r²SCAN+rVV10 single point with electric field gradients (14 atoms, 96 k-points): 16 s on 16 vCPUs (Intel Xeon).", "r²SCAN+rVV10 single point (14 atoms, 96 k-points): 9 s on 16 vCPUs (AMD EPYC).", "Together these used 6.7 vCPU-minutes."]}}